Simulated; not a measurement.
{"formula": "Ag3SnF7", "space_group": "Cm", "property": "elastic stiffness", "method": {"name": "r²SCAN, from the stresses under strains of about 1% with the atoms relaxed, at 0 K", "program": "dft", "known_error": "In our tests of r²SCAN on semiconductors and insulators without moments, the bulk modulus was typically 6% from the measured one (167 crystals), and the shear modulus 4%, mostly too high (57)."}, "notes": ["The constants are the independent ones, in Voigt's notation, with x along a and y in the plane of a and b.", "The first three moduli are a polycrystal's, as Hill's means of Reuss's and Voigt's bounds, and they give the sound speeds and the Debye temperature. The hydrostatic bulk modulus is a single crystal's, in the limit of zero pressure. The minimum conductivity is Cahill's estimate of what vibrations alone would carry in the same solid fully disordered, at high temperature, and isn't the crystal's.", "An elastically stable crystal can still have unstable vibrations.", "The values leave out spin–orbit coupling.", "The remaining notes are on the crystal's structure and ground state.", "r²SCAN puts Cu's and Ag's filled d levels too high, so such a compound's gap is typically 1 to 2 eV too narrow, and can close.", "With spin–orbit coupling a gap in r²SCAN is usually too narrow, so it needn't be nearer the real one than the gap without."], "caution": "Some of these results are doubtful; see the notes after them.", "values": {"bulk_modulus_GPa": 60.5, "shear_modulus_GPa": 9.8, "young_modulus_GPa": 27.9, "poisson_ratio": 0.42, "elastically_stable": true, "elastic_constants_GPa": {"C11": 84.5, "C12": 58.5, "C13": 53.7, "C22": 67.7, "C23": 62.6, "C33": 80.8, "C44": 15.0, "C55": 11.1, "C66": 12.4, "C15": 13.7, "C25": 5.1, "C35": 8.8, "C46": 2.0}, "density_g_per_cm3": 6.08, "hydrostatic_bulk_modulus_GPa": 56.3, "bulk_modulus_bounds_GPa": [56.3, 64.7], "shear_modulus_bounds_GPa": [8.0, 11.6], "universal_anisotropy_index": 2.4, "bulk_over_shear_modulus": 6.19, "young_moduli_along_x_y_z_GPa": [25.2, 11.1, 20.8], "linear_compressibilities_along_x_y_z_per_TPa": [8.76, 2.5, 6.48], "longitudinal_sound_speed_km_per_s": 3.48, "transverse_sound_speed_km_per_s": 1.27, "mean_sound_speed_km_per_s": 1.44, "debye_temperature_K": 177, "minimum_lattice_thermal_conductivity_W_per_m_K": 0.57}, "structure": {"cell": {"a": 7.939, "b": 7.881, "c": 5.92, "beta": 121.99}, "sites": [["Ag", "2a", 0, 0, 0], ["Ag", "4b", 0.0093, 0.2472, 0.3947], ["Sn", "2a", 0.4781, 0, 0.8682], ["F", "2a", 0.2142, 0, 0.4928], ["F", "2a", 0.3209, 0, 0.038], ["F", "2a", 0.637, 0, 0.6998], ["F", "4b", 0.178, 0.3436, 0.1707], ["F", "4b", 0.4046, 0.2462, 0.734]], "relaxed_in": "r²SCAN", "starting_structure": "a calculated one from the Alexandria database"}, "ground_state": {"method": "r²SCAN", "program": "dft", "energy_above_hull_meV_per_atom": 30, "magnetic_order": "none"}, "notes_on_the_results": {"notes": ["The crystal is so anisotropic that its polycrystal's shear modulus, and what follows from that, is only a rough guide."]}, "run_times": {"this_property": ["r²SCAN relaxation in a fixed cell for the elastic constants, 9 runs (11 atoms, 120 k-points): from 11 s (2 steps) to 25 s (5 steps) on 16 vCPUs (AMD EPYC), summing to 2.6 min."]}}